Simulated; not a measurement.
{"formula": "YbHg", "space_group": "Pm-3m", "property": "relaxed structure and formation energy", "method": {"name": "r²SCAN", "program": "our DFT code", "known_error": "On alloys and other crystals with few anions or none in our tests, it missed measured formation enthalpies by 0.05 eV per atom and volumes by 1.5% on average."}, "notes": ["A learned potential took the relaxation's first steps, and DFT finished it. No distortion of lower symmetry was looked for, except any that an order of spins or orbitals brings, so the crystal may be unstable against one.", "The values with spin–orbit coupling rest on a further run, with no atom moved. All the others leave it out. In our tests on six compounds, our DFT code and VASP differed by 0.01 eV per atom on average in the coupling's effect on the formation energy.", "The hull is built from a list of measured and predicted phases of these elements, in the same method. Most of those were relaxed by a learned potential and then loosely by DFT, which in a few left the potential's cell as it was.", "The states at the Fermi level are averaged over about 0.1 eV.", "The formation energy is relative to fcc Yb and solid Hg.", "Our list of phases has no other structure of this formula, so none was compared.", "r²SCAN binds trivalent Yb too weakly, by about 0.6 eV for each Yb atom beyond its usual error, and divalent YbCl₂ by 0.4, in our tests against measurement. It also puts Yb's filled 4f levels too high, which narrows the gap of a compound of divalent Yb or closes it."], "caution": "Some of these results are doubtful; see the notes after them.", "structure": {"cell": {"a": 3.7}, "sites": [["Yb", "1a", 0, 0, 0], ["Hg", "1b", 0.5, 0.5, 0.5]], "relaxed_in": "r²SCAN", "before_relaxation": {"source": "a measured one from the Crystallography Open Database", "space_group": "Pm-3m", "cell": {"a": 3.735}, "sites": [["Yb", "1a", 0, 0, 0], ["Hg", "1b", 0.5, 0.5, 0.5]]}}, "values": {"formation_energy_eV_per_atom": -0.648, "energy_above_hull_meV_per_atom": 0, "cohesive_energy_eV_per_atom": 1.89, "band_gap_eV": 0.0, "states_at_fermi_level_per_eV_per_atom": 0.94, "unenhanced_sommerfeld_coefficient_mJ_per_K2_per_mol_of_atoms": 2.21, "density_g_per_cm3": 12.25, "volume_Å3_per_atom": 25.33, "magnetic_order": "none", "formation_energy_with_spin_orbit_eV_per_atom": -0.72, "band_gap_with_spin_orbit_eV": 0.0, "states_at_fermi_level_with_spin_orbit_per_eV_per_atom": 1.66, "dimensions_of_bonding": 3, "is_polar": false, "nearest_neighbours_Å": {"Yb–Hg": 3.2}, "neighbours": {"Yb": "8 Hg at 3.20 Å and 6 Yb at 3.70 Å", "Hg": "8 Yb at 3.20 Å [cube]"}, "shortest_distances_of_other_pairs_Å": {"Hg–Hg": 3.7}, "lowest_mixture_of_other_formulas": [{"formula": "Yb3Hg2", "space_group": "P4/mbm", "share_of_atoms": 0.625, "formation_energy_eV_per_atom": -0.526, "structure_is_by_analogy": true}, {"formula": "YbHg2", "space_group": "P6/mmm", "share_of_atoms": 0.375, "formation_energy_eV_per_atom": -0.518, "structure_is_from": "the Materials Project"}], "energy_above_that_mixture_meV_per_atom": -125}, "measured": ["Measured at an unlisted temperature: a = 3.735 Å (Chao and Duwez, Journal of Applied Physics 37, 2631, 1966; COD 1537666). The relaxed volume is 2.8% smaller.", "Measured: volume 26.05 Å³/atom (diffraction).", "Measured: volume 25.97 Å³/atom (diffraction)."], "notes_on_the_results": {"notes": ["The relaxed crystal is itself among the listed phases, one from the Materials Project, and the Materials Project or the COD lists a sample in its space group.", "No lower state came from starting with parallel or opposed spins.", "Spin–orbit coupling's change in the states at the Fermi level is so large that it may come from a sharp peak in the density of states, and is then unreliable."]}, "run_times": {"relaxation_and_ground_state": ["Our DFT code, r²SCAN single point, 8 runs: from 3 s (2 atoms, 1,024 k-points, light settings) to 25 s (4 atoms, 512 k-points, spin-polarised, light settings) on 4 vCPUs (AMD EPYC), summing to 1.7 min.", "Our DFT code, r²SCAN relaxation, 2 runs (2 atoms): 12 s (1,458 k-points, 5 steps) and 24 s (4,394 k-points, 4 steps) on 4 vCPUs (AMD EPYC).", "Our DFT code, r²SCAN single point with band energies (2 atoms, 864 k-points, bands at 146 k-points): 5 s on 4 vCPUs (AMD EPYC).", "Our DFT code, r²SCAN single point with density of states (2 atoms, 2,916 k-points): 8 s on 4 vCPUs (AMD EPYC).", "Our DFT code, r²SCAN+SOC single point with density of states (2 atoms, 2,916 k-points): 40 s on 4 vCPUs (AMD EPYC).", "Together these used 13 vCPU-minutes."]}}